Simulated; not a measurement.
{"series": "Responses to fields and strains: GaN with 16 X on cation sites, in a cell of 48 formula units, as a film at +2% strain", "what_changes": "the element X", "about": "These values are gathered from the members' own records, and the series may have further members that aren't given here. A pair of members is compared in the methods that have both. The methods disagree on it if two put it in opposite orders, each by more than any stated margin, and it's otherwise too close to tell if one is within that margin. Signs are counted likewise. A percentage is null where the mean size is within the margin. Agreement between methods doesn't show that they're right.", "quantities": [{"quantity": "the wurtzite phase's static permittivity along c", "methods_and_checks": ["DFT, for one domain at 0 K, from structures that the learned potential PET-MAD proposed. Each functional has its own relaxations. Against measurements, the static permittivity of stress-free cells in r²SCAN+rVV10 had errors of +0 to +1% (2 values) in GaN."], "members": [{"member": "Sc", "r²SCAN+rVV10": 14.83, "r²SCAN": 14.77, "PBEsol": 15.72, "LDA": 15.42}, {"member": "Y", "r²SCAN+rVV10": 16.42, "r²SCAN": 16.66, "PBEsol": 17.56, "LDA": 16.87}, {"member": "Gd", "r²SCAN+rVV10": 16.38, "r²SCAN": 16.62, "PBEsol": 17.42, "LDA": 16.77}, {"member": "La", "r²SCAN+rVV10": 21.21, "r²SCAN": 23.51, "PBEsol": 23.23, "LDA": 21.43}, {"member": "Lu", "r²SCAN+rVV10": 14.48, "r²SCAN": 14.49, "PBEsol": 15.33, "LDA": 14.86}, {"member": "In", "r²SCAN+rVV10": 12.27, "r²SCAN": 12.35, "PBEsol": 13.33, "LDA": 12.6}], "agreement": {"margin": 0.05, "all methods": {"on_each_member's_sign": {"agree": 6, "disagree": 0}, "on_each_pair's_order": {"agree": 14, "disagree": 0, "too_close_to_tell": 1}}, "r²SCAN against r²SCAN+rVV10": {"on_each_member's_sign": {"agree": 6, "disagree": 0}, "on_each_pair's_order": {"agree": 14, "disagree": 0, "too_close_to_tell": 1}, "mean_difference": 0.468, "mean_absolute_difference_as_percent_of_the_mean_size": 3.1, "mean_absolute_difference_in_changes_between_members_as_percent_of_their_mean_size": 24.3}, "PBEsol against r²SCAN+rVV10": {"on_each_member's_sign": {"agree": 6, "disagree": 0}, "on_each_pair's_order": {"agree": 14, "disagree": 0, "too_close_to_tell": 1}, "mean_difference": 1.17, "mean_absolute_difference_as_percent_of_the_mean_size": 7.3, "mean_absolute_difference_in_changes_between_members_as_percent_of_their_mean_size": 12.7}, "LDA against r²SCAN+rVV10": {"on_each_member's_sign": {"agree": 6, "disagree": 0}, "on_each_pair's_order": {"agree": 14, "disagree": 0, "too_close_to_tell": 1}, "mean_difference": 0.393, "mean_absolute_difference_as_percent_of_the_mean_size": 2.5, "mean_absolute_difference_in_changes_between_members_as_percent_of_their_mean_size": 4.3}}}, {"quantity": "the wurtzite phase's e33, in C/m²", "methods_and_checks": ["DFT, for one domain at 0 K, from structures that the learned potential PET-MAD proposed. Each functional has its own relaxations. This quantity wasn't checked against measurements in GaN."], "members": [{"member": "Sc", "r²SCAN+rVV10": 2.47, "r²SCAN": 2.34, "PBEsol": 2.47, "LDA": 2.63}, {"member": "Y", "r²SCAN+rVV10": 2.15, "r²SCAN": 2.1, "PBEsol": 2.24, "LDA": 2.29}, {"member": "Gd", "r²SCAN+rVV10": 1.91, "r²SCAN": 1.85, "PBEsol": 2.0, "LDA": 2.05}, {"member": "La", "r²SCAN+rVV10": 1.44, "r²SCAN": 1.06, "PBEsol": 1.71, "LDA": 1.45}, {"member": "Lu", "r²SCAN+rVV10": 2.31, "r²SCAN": 2.23, "PBEsol": 2.32, "LDA": 2.41}, {"member": "In", "r²SCAN+rVV10": 1.27, "r²SCAN": 1.2, "PBEsol": 1.19, "LDA": 1.25}], "agreement": {"margin": 0.015, "all methods": {"on_each_member's_sign": {"agree": 6, "disagree": 0}, "on_each_pair's_order": {"agree": 14, "disagree": 1}}, "r²SCAN against r²SCAN+rVV10": {"on_each_member's_sign": {"agree": 6, "disagree": 0}, "on_each_pair's_order": {"agree": 14, "disagree": 1}, "mean_difference": -0.128, "mean_absolute_difference_as_percent_of_the_mean_size": 6.7, "mean_absolute_difference_in_changes_between_members_as_percent_of_their_mean_size": 21.1}, "PBEsol against r²SCAN+rVV10": {"on_each_member's_sign": {"agree": 6, "disagree": 0}, "on_each_pair's_order": {"agree": 15, "disagree": 0}, "mean_difference": 0.0633, "mean_absolute_difference_as_percent_of_the_mean_size": 4.7, "mean_absolute_difference_in_changes_between_members_as_percent_of_their_mean_size": 23.7}, "LDA against r²SCAN+rVV10": {"on_each_member's_sign": {"agree": 6, "disagree": 0}, "on_each_pair's_order": {"agree": 15, "disagree": 0}, "mean_difference": 0.0883, "mean_absolute_difference_as_percent_of_the_mean_size": 4.9, "mean_absolute_difference_in_changes_between_members_as_percent_of_their_mean_size": 15.0}}}, {"quantity": "the wurtzite phase's d33 with its plane clamped, in pm/V", "methods_and_checks": ["DFT, for one domain at 0 K, from structures that the learned potential PET-MAD proposed. Each functional has its own relaxations. This quantity wasn't checked against measurements in GaN."], "members": [{"member": "Sc", "r²SCAN+rVV10": 13.06, "r²SCAN": 12.2, "PBEsol": 13.91, "LDA": 14.27}, {"member": "Y", "r²SCAN+rVV10": 10.59, "r²SCAN": 10.49, "PBEsol": 11.91, "LDA": 11.37}, {"member": "Gd", "r²SCAN+rVV10": 9.04, "r²SCAN": 8.92, "PBEsol": 10.19, "LDA": 9.77}, {"member": "La", "r²SCAN+rVV10": 8.14, "r²SCAN": 5.72, "PBEsol": 11.41, "LDA": 7.67}, {"member": "Lu", "r²SCAN+rVV10": 11.65, "r²SCAN": 11.29, "PBEsol": 12.58, "LDA": 12.29}, {"member": "In", "r²SCAN+rVV10": 4.38, "r²SCAN": 4.18, "PBEsol": 4.31, "LDA": 4.23}], "agreement": {"margin": 0.05, "all methods": {"on_each_member's_sign": {"agree": 6, "disagree": 0}, "on_each_pair's_order": {"agree": 14, "disagree": 1}}, "r²SCAN against r²SCAN+rVV10": {"on_each_member's_sign": {"agree": 6, "disagree": 0}, "on_each_pair's_order": {"agree": 15, "disagree": 0}, "mean_difference": -0.677, "mean_absolute_difference_as_percent_of_the_mean_size": 7.1, "mean_absolute_difference_in_changes_between_members_as_percent_of_their_mean_size": 25.2}, "PBEsol against r²SCAN+rVV10": {"on_each_member's_sign": {"agree": 6, "disagree": 0}, "on_each_pair's_order": {"agree": 14, "disagree": 1}, "mean_difference": 1.24, "mean_absolute_difference_as_percent_of_the_mean_size": 13.3, "mean_absolute_difference_in_changes_between_members_as_percent_of_their_mean_size": 33.0}, "LDA against r²SCAN+rVV10": {"on_each_member's_sign": {"agree": 6, "disagree": 0}, "on_each_pair's_order": {"agree": 15, "disagree": 0}, "mean_difference": 0.457, "mean_absolute_difference_as_percent_of_the_mean_size": 7.0, "mean_absolute_difference_in_changes_between_members_as_percent_of_their_mean_size": 20.3}}}, {"quantity": "the wurtzite phase's thickness coupling kt², in %", "methods_and_checks": ["DFT, for one domain at 0 K, from structures that the learned potential PET-MAD proposed. Each functional has its own relaxations. This quantity wasn't checked against measurements in GaN."], "members": [{"member": "Sc", "r²SCAN+rVV10": 19.8, "r²SCAN": 17.9, "PBEsol": 19.8, "LDA": 21.6}, {"member": "Y", "r²SCAN+rVV10": 13.5, "r²SCAN": 13.0, "PBEsol": 14.6, "LDA": 14.8}, {"member": "Gd", "r²SCAN+rVV10": 10.6, "r²SCAN": 10.1, "PBEsol": 11.7, "LDA": 11.9}, {"member": "La", "r²SCAN+rVV10": 5.9, "r²SCAN": 2.8, "PBEsol": 8.7, "LDA": 5.6}, {"member": "Lu", "r²SCAN+rVV10": 17.4, "r²SCAN": 16.4, "PBEsol": 17.7, "LDA": 18.4}, {"member": "In", "r²SCAN+rVV10": 4.9, "r²SCAN": 4.4, "PBEsol": 4.2, "LDA": 4.5}], "agreement": {"margin": 0.15, "all methods": {"on_each_member's_sign": {"agree": 6, "disagree": 0}, "on_each_pair's_order": {"agree": 14, "disagree": 1}}, "r²SCAN against r²SCAN+rVV10": {"on_each_member's_sign": {"agree": 6, "disagree": 0}, "on_each_pair's_order": {"agree": 14, "disagree": 1}, "mean_difference": -1.25, "mean_absolute_difference_as_percent_of_the_mean_size": 10.4, "mean_absolute_difference_in_changes_between_members_as_percent_of_their_mean_size": 15.8}, "PBEsol against r²SCAN+rVV10": {"on_each_member's_sign": {"agree": 6, "disagree": 0}, "on_each_pair's_order": {"agree": 15, "disagree": 0}, "mean_difference": 0.767, "mean_absolute_difference_as_percent_of_the_mean_size": 8.3, "mean_absolute_difference_in_changes_between_members_as_percent_of_their_mean_size": 19.3}, "LDA against r²SCAN+rVV10": {"on_each_member's_sign": {"agree": 6, "disagree": 0}, "on_each_pair's_order": {"agree": 15, "disagree": 0}, "mean_difference": 0.783, "mean_absolute_difference_as_percent_of_the_mean_size": 8.5, "mean_absolute_difference_in_changes_between_members_as_percent_of_their_mean_size": 14.4}}}, {"quantity": "the wurtzite phase's C33, in GPa", "methods_and_checks": ["DFT, for one domain at 0 K, from structures that the learned potential PET-MAD proposed. Each functional has its own relaxations. Against measurements, the stiffness of stress-free cells in r²SCAN+rVV10 had errors of −2 to +5% (5 values) in GaN."], "members": [{"member": "Sc", "r²SCAN+rVV10": 189.0, "r²SCAN": 192.0, "PBEsol": 178.0, "LDA": 185.0}, {"member": "Y", "r²SCAN+rVV10": 203.0, "r²SCAN": 200.0, "PBEsol": 188.0, "LDA": 201.0}, {"member": "Gd", "r²SCAN+rVV10": 211.0, "r²SCAN": 208.0, "PBEsol": 196.0, "LDA": 210.0}, {"member": "La", "r²SCAN+rVV10": 177.0, "r²SCAN": 185.0, "PBEsol": 150.0, "LDA": 190.0}, {"member": "Lu", "r²SCAN+rVV10": 198.0, "r²SCAN": 197.0, "PBEsol": 185.0, "LDA": 196.0}, {"member": "In", "r²SCAN+rVV10": 290.0, "r²SCAN": 287.0, "PBEsol": 276.0, "LDA": 296.0}], "agreement": {"margin": 1.5, "all methods": {"on_each_member's_sign": {"agree": 6, "disagree": 0}, "on_each_pair's_order": {"agree": 14, "disagree": 1}}, "r²SCAN against r²SCAN+rVV10": {"on_each_member's_sign": {"agree": 6, "disagree": 0}, "on_each_pair's_order": {"agree": 15, "disagree": 0}, "mean_difference": 0.167, "mean_absolute_difference_as_percent_of_the_mean_size": 1.7, "mean_absolute_difference_in_changes_between_members_as_percent_of_their_mean_size": 11.8}, "PBEsol against r²SCAN+rVV10": {"on_each_member's_sign": {"agree": 6, "disagree": 0}, "on_each_pair's_order": {"agree": 15, "disagree": 0}, "mean_difference": -15.8, "mean_absolute_difference_as_percent_of_the_mean_size": 7.5, "mean_absolute_difference_in_changes_between_members_as_percent_of_their_mean_size": 13.7}, "LDA against r²SCAN+rVV10": {"on_each_member's_sign": {"agree": 6, "disagree": 0}, "on_each_pair's_order": {"agree": 14, "disagree": 1}, "mean_difference": 1.67, "mean_absolute_difference_as_percent_of_the_mean_size": 2.2, "mean_absolute_difference_in_changes_between_members_as_percent_of_their_mean_size": 17.3}}}]}